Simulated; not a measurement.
{"material": "amorphous Sb₄₂Te₅₈", "family": "selector and phase-change alloys", "design": {"base": "Te", "second": "Sb", "second_percent": 42, "third": null, "third_percent": 0, "fourth": null, "fourth_percent": 0}, "nominal_atomic_percent": {"Sb": 42.0, "Te": 58.0}, "method": "One cell of this glass, which learned potentials quenched from the melt and DFT then relaxed. One cell's values scatter about the glass's. The melts were cooled under a load, which was chosen to bring six trial glasses near their measured densities. So fast a quench leaves more disorder than a real glass has, and the composition may really crystallise or unmix. VASP then calculated the cells in r²SCAN+rVV10 at one k-point, without spin. A cell counts as relaxed if no force is over 0.15 eV/Å. A learned potential proposes how the ions follow a strain or a field, and directions in which it slides are pinned. That can leave one cell's modulus a fifth too high. The moduli are Voigt's averages, an upper bound. Neighbours are counted within 0.4 Å of the sum of their covalent radii but not across four-membered rings, and their means are over the atoms. The mean bond length averages each kind of bond's median. The formation energy is from the elements' crystals and molecules, whose runs had their own cutoff and k-meshes, with no correction. The electrons' responses are plain r²SCAN's. The spectrum is of independent electrons on a finer mesh, with the empty bands raised by HSE06's shift. Tauc's line is fitted where α is 100,000 to 400,000 per cm. The index is at 1550 nm, from that spectrum alone. The index leaves out the defects' absorption, below the Tauc gap or under 0.25 eV in r²SCAN. A nearly gapless cell's index can be a fifth from the others'.", "check_against_measurements": {"summary": "Against measurements on chalcogenide films and glasses, this method's mean error, and its root-mean-square error in a change, were: density 3% low and 4% (32 cases, and 1 with no value); Young's modulus 14% low and 20% (32 cases); index 7% high and 11% (18 cases); dielectric constant κ 4% high and 24% (8 cases, and 2 with no value); Tauc gap 22% low and 29% (27 cases). Over amorphous materials of all sorts, they were 1% high and 2% for 50 bond lengths, and 1% high and 13% for 53 coordination numbers. Between like materials the Tauc gap did no better than predicting no change. There were too few cases to judge dielectric constant κ. No formation energy or thermal conductivity was compared.", "properties": {"density": {"bar": "met", "least_change_taken_as_resolved": "10%"}, "Young's modulus": {"bar": "missed, with an error in a change of 20%, against a bar of 13% and 44% for predicting no change", "least_change_taken_as_resolved": "22%"}, "refractive index": {"bar": "missed, with an error in a change of 11%, against a bar of 3.5% and 22% for predicting no change", "least_change_taken_as_resolved": "13%"}, "mean bond length": {"bar": "missed, with an error in a change of 2.7% among films, against a bar of 2% and 22% for predicting no change", "least_change_taken_as_resolved": "4%"}, "mean coordination number": {"bar": "missed, with an error in a change of 13% (15% among films), against a bar of 10% and 69% for predicting no change", "least_change_taken_as_resolved": "17%"}}, "failed": {"Tauc gap, between like materials": "an error in a change of 29%, against a bar of 9% and 24% for predicting no change"}}, "atoms_in_the_cell": {"Sb": 42, "Te": 58}, "density_g_per_cm3": 5.788, "youngs_modulus_gpa": 18.711, "mean_coordination": 2.7, "mean_bond_length_angstrom": 2.882, "formation_energy_ev_per_atom": 0.011, "refractive_index": 4.915, "tauc_gap_ev": 0.692, "bulk_modulus_gpa": 16.164, "shear_modulus_gpa": 7.158, "hse06_gap_between_levels_at_gamma_ev": 0.925, "failures": ["It gave no response to a field. Its Born charges missed their sum rule by over 0.1 e an atom, as a stalled run's can, and it is left out."], "structure_from_the_learned_potential": {"cubic_cell_side_angstrom": 15.017, "positions_angstrom": {"Sb": [[2.279, 7.715, 8.028], [9.802, 4.606, 9.992], [14.426, 14.265, 11.283], [2.25, 11.301, 0.21], [8.049, 2.375, 1.284], [5.982, 11.095, 4.253], [5.788, 4.738, 8.658], [7.912, 5.53, 0.026], [1.131, 8.599, 4.252], [1.994, 1.92, 13.653], [11.202, 0.817, 2.97], [11.8, 3.172, 6.319], [10.456, 8.024, 11.34], [6.649, 13.269, 0.181], [5.113, 8.343, 13.64], [13.642, 6.068, 9.39], [12.563, 14.839, 9.072], [14.151, 7.407, 13.451], [13.849, 3.594, 0.286], [13.857, 10.577, 2.059], [4.036, 5.228, 11.13], [2.398, 6.405, 1.165], [10.455, 12.005, 11.982], [2.279, 1.956, 9.151], [10.11, 6.505, 7.272], [14.314, 4.395, 3.054], [10.082, 6.766, 3.481], [11.899, 12.352, 5.408], [4.365, 14.191, 11.356], [4.26, 1.761, 1.082], [14.615, 10.67, 7.371], [10.897, 0.934, 11.189], [8.882, 13.943, 8.421], [6.787, 2.258, 9.909], [7.503, 2.248, 5.433], [5.564, 13.985, 4.398], [3.608, 10.724, 9.94], [13.62, 1.85, 4.314], [9.345, 11.093, 8.124], [2.748, 1.287, 5.002], [8.479, 9.618, 1.115], [3.811, 5.636, 5.035]], "Te": [[4.922, 7.484, 7.123], [1.463, 11.361, 2.969], [14.511, 11.701, 14.516], [0.976, 5.0, 13.899], [12.164, 9.658, 12.872], [8.704, 11.361, 3.672], [2.077, 3.903, 2.908], [12.1, 12.743, 2.632], [14.474, 13.25, 6.244], [14.954, 1.995, 11.615], [7.406, 6.863, 2.468], [8.21, 7.985, 13.564], [7.308, 4.981, 5.939], [8.469, 10.189, 10.683], [2.216, 8.668, 14.216], [10.938, 5.292, 0.46], [9.348, 12.043, 14.736], [12.499, 5.555, 11.965], [12.512, 5.844, 5.764], [7.8, 6.573, 9.634], [5.542, 10.781, 1.198], [9.196, 2.369, 8.272], [0.53, 7.902, 10.994], [6.112, 13.728, 7.903], [5.014, 11.548, 12.271], [0.584, 15.013, 3.043], [4.735, 8.146, 10.757], [11.831, 8.325, 8.764], [4.554, 2.122, 7.322], [14.792, 7.435, 1.968], [13.38, 9.348, 5.148], [12.004, 12.0, 9.309], [1.11, 6.108, 5.952], [3.083, 13.595, 5.746], [14.797, 0.864, 0.511], [1.82, 4.832, 9.435], [3.95, 7.889, 3.318], [6.308, 1.591, 14.123], [0.601, 1.981, 6.661], [2.342, 10.275, 6.676], [13.099, 3.068, 8.858], [9.739, 3.176, 3.837], [4.095, 2.329, 11.549], [9.21, 8.589, 5.519], [2.289, 13.691, 9.498], [10.524, 14.862, 5.648], [12.169, 14.341, 13.18], [6.289, 10.978, 7.384], [8.193, 14.643, 2.261], [11.17, 8.486, 1.493], [8.591, 14.243, 11.268], [0.916, 10.726, 10.84], [4.175, 14.046, 1.887], [10.685, 2.476, 14.972], [4.939, 5.573, 14.378], [2.641, 14.202, 13.572], [5.64, 3.108, 3.161], [8.233, 3.442, 12.078]]}}, "structure_relaxed_by_dft": {"cubic_cell_side_angstrom": 15.312, "positions_angstrom": {"Sb": [[2.268, 8.056, 8.131], [9.978, 4.547, 10.26], [14.715, 14.798, 11.398], [2.369, 11.39, 0.109], [8.244, 1.923, 1.298], [6.153, 11.392, 4.448], [5.847, 4.862, 9.146], [8.16, 5.801, 15.126], [1.249, 8.842, 4.308], [1.837, 1.932, 13.978], [11.378, 0.639, 2.82], [11.847, 2.806, 6.843], [10.629, 8.335, 11.38], [7.004, 13.363, 0.052], [5.445, 8.569, 13.922], [14.102, 6.601, 9.781], [12.572, 0.189, 9.499], [14.053, 7.665, 13.823], [13.812, 3.884, 0.481], [14.166, 10.718, 2.042], [3.831, 5.436, 11.277], [2.458, 6.419, 1.209], [10.591, 12.346, 12.131], [2.314, 2.123, 9.131], [10.182, 6.587, 7.594], [14.527, 4.535, 3.215], [9.691, 6.564, 3.857], [12.028, 12.558, 5.328], [4.146, 14.527, 11.464], [4.363, 1.662, 1.089], [14.854, 10.991, 7.309], [11.21, 0.887, 12.032], [9.314, 14.324, 8.548], [6.717, 2.373, 10.463], [7.606, 2.576, 5.255], [5.677, 14.308, 4.412], [3.98, 10.813, 10.059], [13.694, 1.839, 4.162], [9.885, 11.496, 8.297], [2.83, 1.331, 5.211], [8.693, 9.765, 1.203], [3.877, 5.869, 5.165]], "Te": [[4.9, 7.626, 7.315], [1.522, 11.538, 2.858], [14.953, 11.527, 14.667], [0.644, 5.132, 14.429], [12.431, 9.915, 12.852], [8.881, 11.379, 3.817], [1.997, 4.038, 3.032], [12.371, 12.945, 2.536], [14.519, 13.62, 6.274], [14.914, 2.197, 12.181], [7.359, 7.125, 2.256], [8.65, 8.273, 13.869], [7.572, 5.346, 5.839], [8.689, 10.504, 10.71], [2.563, 8.716, 14.435], [11.75, 6.222, 0.35], [9.617, 12.152, 14.963], [12.683, 5.801, 12.129], [12.262, 5.502, 5.967], [7.91, 6.512, 10.19], [5.926, 10.939, 1.108], [9.253, 2.567, 8.336], [0.548, 8.071, 11.523], [6.512, 14.145, 7.956], [5.258, 12.096, 12.269], [0.42, 0.167, 3.16], [5.201, 8.412, 11.061], [12.085, 8.537, 8.822], [4.584, 2.239, 7.45], [15.292, 7.564, 2.024], [13.739, 9.497, 5.136], [12.295, 12.409, 9.56], [1.166, 6.378, 6.046], [3.144, 13.904, 5.767], [15.091, 1.031, 0.556], [1.736, 4.874, 9.417], [4.025, 8.057, 3.394], [6.362, 1.465, 14.457], [0.598, 1.878, 6.831], [2.317, 10.565, 6.723], [13.396, 3.123, 9.151], [9.97, 3.038, 3.756], [4.248, 2.693, 11.942], [9.407, 8.668, 5.727], [2.378, 13.448, 9.529], [10.275, 14.746, 5.759], [12.752, 14.173, 13.402], [6.476, 11.457, 7.356], [8.269, 14.534, 2.362], [11.51, 8.359, 2.115], [8.852, 14.652, 11.779], [1.257, 11.089, 10.868], [4.295, 14.247, 1.9], [10.883, 1.614, 0.154], [5.399, 5.733, 14.31], [2.299, 14.477, 13.594], [5.736, 3.233, 3.062], [8.584, 3.322, 12.432]]}}, "run_times": ["melt and quench on a learned NEP in LAMMPS, and an anneal on PET-MAD-S 1.6, 6 runs (100 atoms): 1,102 to 1,599 s each on 4 vCPUs (AMD EPYC).", "r²SCAN+rVV10 relaxation in VASP, 6 runs (100 atoms): 582 to 2,059 s each on 16 vCPUs (AMD EPYC, Intel Xeon).", "r²SCAN response to a field in VASP, with no result, 3 runs: 116 to 14,755 s each on 16 vCPUs (AMD EPYC).", "r²SCAN+rVV10 elastic constants in VASP, 6 runs (100 atoms): 936 to 1,760 s each on 16 vCPUs (AMD EPYC, Intel Xeon).", "HSE06 levels in VASP, 4 runs (100 atoms): 153 to 319 s each on 16 vCPUs (AMD EPYC).", "r²SCAN optical spectrum in VASP, 4 runs (100 atoms): 553 to 1,247 s each on 16 vCPUs (AMD EPYC).", "r²SCAN response to a field in VASP (100 atoms): 6,305 s on 16 vCPUs (AMD EPYC)."]}